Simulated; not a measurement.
{"formula": "TlCd2PaO6", "space_group": "R3", "property": "Bader charges", "method": {"name": "r²SCAN, with Bader's analysis of the density", "program": "our DFT code", "known_error": "In our tests on over 100 crystals, our DFT code's and VASP's mean charges of an element differed by 0.01 e in the median, and by about 0.3 e at most, in perchlorates, where our DFT code's match a calculation with all the electrons."}, "notes": ["A Bader charge is not an oxidation state: in a salt it's usually smaller, and in an alloy it also counts how the atoms share the space.", "Our own script averages the atoms' charges, and gives any maximum of the density on a bond between two like atoms of a non-metal or metalloid to those atoms.", "The values leave out spin–orbit coupling.", "The remaining notes are on the crystal's structure and ground state.", "Few compounds of Pa have been made, so a missing competing phase is likelier than usual.", "Where empty 5f levels set the gap, that in r²SCAN can be far narrower than a hybrid functional's, and we haven't tested it against measurement.", "With spin–orbit coupling a gap in r²SCAN is usually too narrow, so it needn't be nearer the real one than the gap without."], "structure": {"cell": {"a": 5.743, "c": 15.159}, "sites": [["Tl", "3a", 0, 0, 0], ["Cd", "3a", 0, 0, 0.2177], ["Cd", "3a", 0, 0, 0.7199], ["Pa", "3a", 0, 0, 0.5033], ["O", "9b", 0.0159, 0.6411, 0.7673], ["O", "9b", 0.0186, 0.3013, 0.5978]], "relaxed_in": "r²SCAN", "starting_structure": "a calculated one from the Alexandria database"}, "values": {"mean_charges_e": {"Tl": 1.66, "Cd": 1.31, "Pa": 2.94, "O": -1.2}, "mean_basin_volumes_Å3": {"Tl": 15.7, "Cd": 15.2, "Pa": 15.8, "O": 13.7}}, "ground_state": {"method": "r²SCAN", "program": "our DFT code", "energy_above_hull_meV_per_atom": 58, "magnetic_order": "none"}, "run_times": {"this_property": ["Our DFT code, r²SCAN single point with Bader charges (10 atoms, 320 k-points): 10 s on 4 vCPUs (AMD EPYC)."]}}